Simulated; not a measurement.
{"property": "the formation energy and dipole of a step, from a vicinal face", "crystal": "fcc Al", "terrace": "(111)", "step": "the B step (close-packed, with a triangular microfacet)", "vicinal_face": "(553)", "PBEsol_sizes_ang": {"terraces' width": 10.66, "step's period": 2.84, "step's height": 2.32}, "series": ["The B step (close-packed, with a triangular microfacet) on Al(111), by the terraces' width", "The B step (close-packed, with a triangular microfacet) between (111) terraces, on the (553) faces of fcc crystals, by the crystal"], "method": "Plane-wave PAW DFT in VASP 6.6.1, in r²SCAN+rVV10, PBEsol, RPBE and LDA, with the dataset Al (made for PBE), a cutoff of 400 eV and 0.6 eV of first-order Methfessel–Paxton smearing, from which the energies are extrapolated to none. In rVV10, b is 11.95. PBEsol relaxed the atoms, keeping their symmetry, until no force passed 0.007 eV/Å, with rough real-space projectors and 80 k-points in the whole zone. Each method's energy is a single point on that structure, stretched to the method's own bulk lattice, on 245 k-points in PBEsol and as dense a mesh in the others. Each slab's energy includes a small correction for the truncation of its Ewald sum. The runs have no spin. There is no spin–orbit, zero-point or thermal term. No reconstruction was tried, though some real faces and edges have one.", "definitions": "A vicinal face is a regular staircase of terraces and steps, each one layer high. The step's energy is the face's energy less that of its terraces, for each period or length of step, so it includes the steps' interaction at this spacing. The terraces' part is read from a straight line through the energies of relaxed flat slabs of 6 to 16 layers, whose single points have 1521 k-points, at as many Al atoms for the area projected on the terrace. That fit, and the mean that gives the terrace's work function, weight the thicker slabs more. The dipole is the fall in the work function from the flat terrace's, times the face's area for each period of step and the vacuum's permittivity, and is positive with its positive end outward. Each slab was cut from the bulk crystal with a centre of inversion, so that its two faces are alike, and no atom is held. Lengths are in Å, and atoms are listed from the outermost in. Neighbours are those within 3.41 Å as cut. An atom's move and the mean change in its distances to them are from the slab as cut.", "known_errors": "This method missed our check against 13 measured step energies, some of which are free energies at high temperature. r²SCAN+rVV10's median error was 17% (PBEsol 11%, LDA 14%, RPBE 41%), within our mark of 20%, but only 61% of clearly different pairs came in the right order, where we asked for 80%. Its eight values on Cu, Ag, Pt and Pb were all within 20%, and two on TiN(100) within 31%. On Nb(110) it was five times the measured value, whose surface probably held oxygen. Its dipoles were 28% under the measured one on Cu(111), and 76% under on Pt(111). In PBEsol tests, steps' energies on Cu(111), Cu(100), Ru(0001), Mo(110) and Ir(111) stayed within ±1.5% in slabs 16 to 24 Å thick. Al's were up to 17% higher at 18 Å than at 24 Å with a denser k-mesh and wider smearing, and their dipoles were up to 3.5 times as large, or of the other sign. From 24 to 36 Å, four of Al's then stayed within ±3%, though their dipoles still moved by 10 to 28%. One on Ir(110) varied by ±9% from 18 to 30 Å, one on Pb(100) by ±10% from 18 to 24 Å, and one on Pb(111) by ±13% from 18 to 36 Å. On wide terraces of Cu and Ag, a k-mesh 1.7 times as dense each way moved them by 1 to 3%. Relaxing in each method moved those on Cu, Ru, Mo and TiN(100) by at most 0.5%. None of 13 steps found a lower structure when shaken in a cell twice as long.", "step_energy_meV_per_period": {"r²SCAN+rVV10": 264, "PBEsol": 253, "RPBE": 210, "LDA": 247}, "step_energy_meV_per_ang": {"r²SCAN+rVV10": 93.7, "PBEsol": 89.1, "RPBE": 73.0, "LDA": 87.5}, "changes_in_PBEsol's_energy_per_period_in_numerical_checks": {"a slab about 18 Å thick in place of 24": "+9 meV (3%)", "a k-mesh about 1.25 times as coarse each way": "-3 meV (1%)", "the two flat slabs of the nearest thicknesses in place of the line through all": "-3 meV (1%)"}, "vicinal_face's_surface_energy_J_per_m2": {"r²SCAN+rVV10": 1.205, "PBEsol": 1.075, "RPBE": 0.835, "LDA": 1.081}, "vicinal_face's_work_function_eV": {"r²SCAN+rVV10": 4.12, "PBEsol": 4.08, "RPBE": 3.97, "LDA": 4.19}, "change_in_PBEsol's_dipole_on_the_thinner_slab": "-0.017 debye", "in_PBEsol": {"missing_neighbours_per_period_beyond_the_terraces'": 2.0, "estimate_from_the_terrace's_energy_and_square_roots_of_neighbour_counts_meV_per_period": 315, "fall_in_the_step's_energy_by_relaxation_meV_per_period": 33, "slab": {"face": "(553)", "atoms": {"Al": 45}, "thickness_in_the_terrace's_layers": 10.4, "cell_ang": [[2.84, 0.0, 0.0], [1.42, 10.906, 0.0], [0.0, 0.0, 35.0]], "upper_face's_atoms_that_lack_neighbours": ["Al at 2.84 9.13 28.93; 7 neighbours; moved by +0.00 -0.12 -0.07; bonds -1.2%", "Al at 1.42 6.77 28.45; 9 neighbours; moved by +0.00 -0.07 -0.03; bonds -0.6%", "Al at 2.84 4.42 27.97; 9 neighbours; moved by +0.00 -0.01 +0.02; bonds -0.5%", "Al at 1.42 2.07 27.47; 9 neighbours; moved by +0.00 +0.04 +0.04; bonds -0.4%", "Al at 1.42 10.61 27.01; 11 neighbours; moved by +0.00 +0.07 +0.10; bonds +0.4%"]}}, "terrace's_surface_energy_J_per_m2": {"r²SCAN+rVV10": 1.091, "PBEsol": 0.966, "RPBE": 0.746, "LDA": 0.974}, "terrace's_work_function_eV": {"r²SCAN+rVV10": 4.14, "PBEsol": 4.1, "RPBE": 3.98, "LDA": 4.21}, "bulk_lattices_ang": {"r²SCAN+rVV10": {"a": 3.983}, "PBEsol": {"a": 4.016}, "RPBE": {"a": 4.061}, "LDA": {"a": 3.99}}, "doubts": ["Some of these results are doubtful; see the notes after them."], "notes_on_the_results": {"doubts": ["The thinner slab moves PBEsol's dipole of 0.019 debye by 0.017, so the dipoles are only rough."]}, "run_times": ["r²SCAN+rVV10 fit of a bulk lattice, in VASP (1 atoms): 88 s on 16 vCPUs (AMD EPYC).", "PBEsol fit of a bulk lattice, in VASP (1 atoms): 15 s on 16 vCPUs (AMD EPYC).", "RPBE fit of a bulk lattice, in VASP (1 atoms): 16 s on 16 vCPUs (Intel Xeon).", "LDA fit of a bulk lattice, in VASP (1 atoms): 16 s on 16 vCPUs (AMD EPYC).", "PBEsol relaxation of a slab, in VASP, 2 runs (34 to 45 atoms): 188 to 280 s each on 32 vCPUs (Intel Xeon).", "r²SCAN+rVV10 single point of a slab, in VASP (45 atoms): 1,302 s on 32 vCPUs (Intel Xeon).", "PBEsol relaxation of a slab, in VASP, 11 runs (6 to 16 atoms): 80 to 439 s each on 16 vCPUs (AMD EPYC, Intel Xeon).", "r²SCAN+rVV10 single point of a slab, in VASP, 13 runs (6 to 16 atoms): 150 to 784 s each on 16 vCPUs (AMD EPYC, Intel Xeon).", "PBEsol single point of a slab, in VASP, 3 runs (34 to 45 atoms): 379 to 1,246 s each on 32 vCPUs (AMD EPYC, Intel Xeon).", "PBEsol single point of a slab, in VASP, 11 runs (6 to 16 atoms): 47 to 409 s each on 16 vCPUs (AMD EPYC, Intel Xeon).", "RPBE single point of a slab, in VASP (45 atoms): 976 s on 32 vCPUs (Intel Xeon).", "RPBE single point of a slab, in VASP, 12 runs (6 to 16 atoms): 39 to 521 s each on 16 vCPUs (AMD EPYC, Intel Xeon).", "LDA single point of a slab, in VASP (45 atoms): 774 s on 32 vCPUs (AMD EPYC).", "LDA single point of a slab, in VASP, 11 runs (6 to 16 atoms): 32 to 295 s each on 16 vCPUs (AMD EPYC, Intel Xeon)."]}